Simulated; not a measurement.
{"formula": "CuHg(SeO3)2", "space_group": "P2_1/c", "property": "the gap in a hybrid made for molecules, with unscreened exchange at long range", "method": {"name": "a long-range corrected hybrid, starting from the crystal as relaxed in r²SCAN", "program": "dft", "settings": {"hybrid": "LC-wPBE"}, "run_in": "LC-ωPBE", "as_run": ["The DFT code calculated the crystal as relaxed in r²SCAN, with no atom moved and in its magnetic order, in LC-ωPBE, which has no exact exchange at short range and 100% at long range, on PBE."], "in_general": "CAM-B3LYP (Yanai et al., 2004) and LC-ωPBE (Vydrov and Scuseria, 2006) lack a crystal's screening. Spin–orbit coupling and zero-point motion are left out. Allowing for those, in our tests CAM-B3LYP's gaps were 1 to 3 eV too wide in semiconductors and main-group oxides, and LC-ωPBE's 4 to 5, reaching 5 and 7 with partly filled d shells. CAM-B3LYP was within about 1 eV in alkali halides and alkaline-earth fluorides. The DFT code gives the levels and the moments. Our own scripts find the band edges, taking levels between the k-mesh's points from a like hybrid of shorter range."}, "notes": ["The DFT code calculated the crystal as relaxed in r²SCAN, with no atom moved and in its magnetic order, in LC-ωPBE, which has no exact exchange at short range and 100% at long range, on PBE."], "values": {"band_gap_by_LC-ωPBE_in_eV": 9.1}, "structure": {"cell": {"a": 7.568, "b": 10.494, "c": 7.494, "beta": 94.72}, "sites": [["Cu", "4e", 0.1837, 0.0845, 0.4796], ["Hg", "4e", 0.2402, 0.0576, 0.0111], ["Se", "4e", 0.0673, 0.7188, 0.7452], ["Se", "4e", 0.4487, 0.6051, 0.1876], ["O", "4e", 0.0376, 0.6215, 0.922], ["O", "4e", 0.0458, 0.6132, 0.5692], ["O", "4e", 0.1356, 0.2087, 0.285], ["O", "4e", 0.2895, 0.0111, 0.7033], ["O", "4e", 0.367, 0.014, 0.3427], ["O", "4e", 0.4916, 0.6358, 0.4102]], "relaxed_in": "r²SCAN", "starting_structure": "a measured one from the Crystallography Open Database"}, "notes_on_the_results": {"notes": ["Band gap (LC-ωPBE): 9.10 eV, direct. That is in the zone of the magnetic cell, which is twice as large as the crystal's primitive cell and folds its bands. r²SCAN's own gap is 1.72 eV, and direct.", "Moments in LC-ωPBE: Cu 0.75 (0.68 before) μB, with a net moment of 0.00 μB per formula unit."]}, "run_times": {"this_calculation": ["LC-ωPBE single point (80 atoms, 4 k-points, spin-polarised): 18 min on 32 vCPUs (AMD EPYC).", "The DFT code, double-range-separated hybrid single point with band energies (80 atoms, 4 k-points, bands at 2 k-points, spin-polarised): 2.4 h on 32 vCPUs (AMD EPYC).", "Together these used 86 vCPU-hours."]}}